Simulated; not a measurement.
{"subject": "Diffusion of one Rh adatom on bare CoSi₂(111), ending in a Si–Co–Si trilayer", "series": ["Adatoms on bare CoSi₂(111), ending in a Si–Co–Si trilayer, in which the adatom changes", "Rh adatoms on bare faces of compounds and semiconductors, in which the substrate changes"], "substrate": "The cell has Co₂₇Si₅₄ and one adatom, in 11.26 × 11.26 Å at 120°, and is 23.1 Å high. The slab was cut from the bulk crystal, with 3 Si–Co–Si trilayers. The lowest is held at the bulk's places. Its lattice constants are r²SCAN+rVV10's. The clean slab was relaxed in each semilocal method, also from one random shake, which found nothing lower by over 0.02 eV.", "method": {"r²SCAN+rVV10": "Plane-wave PAW in the DFT code, with a cutoff of 510 eV (the middle of a smooth one), 3 × 3 k-points centred on Γ, Gaussian smearing of 0.15 eV extrapolated to zero, and a dipole correction. Spin is collinear, with a free moment. Each site and saddle is converged to 0.03 eV/Å on DFT's own forces, and each saddle's DFT curvature along its path is negative or nearly zero, unless a doubt says otherwise. Forces had an SCF tolerance of 1e-6 eV an atom, which is looser than the default. Each energy had the default, and the program's search for lower electronic states.", "rev-vdW-DF2": "Converged in the same way in the same cell, with a cutoff of 420 eV. Its points began at r²SCAN+rVV10's, and it had no search of its own for other sites or paths.", "RPBE": "Converged in the same way in the same cell, with a cutoff of 420 eV. Its points began at r²SCAN+rVV10's, and it had no search of its own for other sites or paths.", "search": "The learned potential PET-OMat-S v1.0.0, corrected to this case's 14 r²SCAN+rVV10 points, proposed the structures. From 7 unlike places it found 2 sites and traced 2 paths between sites. Exchange with the surface's atoms isn't covered. Every energy here is DFT's, but which sites a saddle joins, and the stability of each point in other directions, rest on that corrected potential.", "left_out": "The energies have no zero-point or thermal part, and no spin–orbit coupling. The cell is neutral, and the surface has no defects but those named."}, "known_errors": ["Against 87 measured barriers on flat faces, mostly of metals, r²SCAN+rVV10's median error is 26% (0.08 eV), more often too high than too low, which misses our mark of 20%. Between cases that share an adatom or a substrate and differ by over 0.1 eV, it has the right order in 169 of 186 pairs, with a mean error of 47% of the mean difference. The measurements have errors too, and those of different laboratories sometimes differ severalfold. Only 9 of them aren't on metals (Ge(001), Si(001), TiO2(110), graphene), and there the median error is 31% (0.09 eV), or 26% in PBEsol.", "Against 26 measured adsorption energies of metal atoms, nearly all on metals, r²SCAN+rVV10's median error is 26% (0.53 eV; always guessing the measured median gives 15%), and it binds too strongly in 21. That misses our mark of 10%.", "A harder search from other starts, begun on another potential, was made for 19 random cases of this sort (4 slower ones, on the less symmetric faces above all, had not ended, and may do worse). It changed 1 of 18 barriers by over 0.03 eV (+0.12 eV), and 3 more had a value in only one of the searches. Rearranged structures are only met by chance, and it met one over 0.1 eV below the usual search's lowest in 4 of those cases. In one its lowest site was 0.1 eV (3%) lower.", "Thicker or wider slabs of this sort weren't tried with an adatom."], "meanings": "An adsorption energy is from the clean slab and the free atom, and is negative where the atom binds. A barrier for hopping is the highest saddle on the lowest route that was found from the adatom's lowest site to a copy of it, less that site's energy. A structure counts as rearranged, and not as a site, if an atom of the slab has left its place, or if the adatom lies over 2 Å below where it would touch the slab from above (by covalent radii).", "energies_eV": {"barrier for hopping, in the easiest direction": {"r²SCAN+rVV10": 1.963, "rev-vdW-DF2": 1.776, "RPBE": 1.643}, "adsorption energy": {"r²SCAN+rVV10": -6.665, "rev-vdW-DF2": -6.762, "RPBE": -5.846}}, "agreement_between_methods": ["The barrier for hopping spans 0.320 eV among these 3 methods, or 18% of their mean size.", "The adsorption energy spans 0.916 eV among these 3 methods, or 14% of their mean size.", "They agree on the sign of each energy that more than one of them gives."], "rates_per_second": {"about": "At 25, 100, 250 and 400 °C, for crossing one copy of that saddle from the site that its barrier counts from, by transition-state theory with no tunnelling or recrossing. Every method takes r²SCAN+rVV10's prefactors, which treat the adatom alone, on a held slab, as a quantum harmonic oscillator. The prefactors haven't been checked against measurements, and an error of 0.1 eV in a barrier changes a rate 49-fold at 25 °C and 5.6-fold at 400 °C.", "hopping, in the easiest direction": {"prefactor": "7.2e12, 7.1e12, 7.0e12, 7.0e12 (from vibrations of 5.2, 5.2 and 5.3 THz at the site, and 3.7 and 5.4 THz across the saddle)", "r²SCAN+rVV10": "4.8e-21, 2.2e-14, 8.7e-7, 1.4e-2", "rev-vdW-DF2": "6.9e-18, 7.4e-12, 5.5e-5, 3.5e-1", "RPBE": "1.2e-15, 4.6e-10, 1.0e-3, 3.5e0", "fastest_over_slowest": "2.6e5, 2.1e4, 1.2e3, 2.5e2"}}, "routes_in_r²SCAN+rVV10": {"barrier for hopping, in the easiest direction": "Routes of this height span the whole plane. On the corrected potential one of them has 2 moves, of 2.2 and 2.3 Å, and advances by (1.9, -3.2) Å."}, "sites_and_saddles_in_r²SCAN+rVV10": {"lowest site": {"nearest_neighbours_A": "1 Si at 2.34, 3 Si at 2.35, 1 Co at 2.59, 2 Co at 2.60", "height_over_the_clean_slab's_outermost_atom_A": 0.78, "most_displaced_atom_of_the_slab": "Si, by 0.19 Å", "adatom's_Bader_charge_e": -0.78, "adatom's_Hirshfeld_moment_muB": 0.0, "change_in_the_work_function_eV": -0.15, "atoms_around_the_adatom_A": "Rh 0.00 0.00 0.00; Si 0.00 0.00 -2.34; Si 0.00 -2.27 -0.62; Si 1.97 1.14 -0.62; Si -1.97 1.14 -0.62; Co 1.88 -1.08 -1.43; Co 0.00 2.17 -1.43; Co -1.88 -1.08 -1.43"}, "saddle of the hop": {"energy_over_the_lowest_site_eV": 1.963, "nearest_neighbours_A": "2 Si at 2.33, 1 Co at 2.38", "height_over_the_clean_slab's_outermost_atom_A": 1.45, "most_displaced_atom_of_the_slab": "Co, by 0.11 Å", "adatom's_Bader_charge_e": -0.49, "adatom's_Hirshfeld_moment_muB": 0.56, "cell's_moment_muB": 1.09, "change_in_the_work_function_eV": -0.44, "adatom's_rough_share_of_the_motion_along_the_path": 0.89, "atoms_around_the_adatom_A": "Rh 0.00 0.00 0.00; Si 0.70 1.74 -1.39; Si -1.16 -1.48 -1.39; Co 0.76 -0.44 -2.21; Si -1.16 0.67 -2.97; Si 2.60 -1.50 -1.41; Co -3.02 -0.39 -2.12; Co -1.17 2.81 -2.12; Si -3.09 1.78 -1.48; Si 0.72 -2.59 -2.96; Si 2.61 0.67 -2.96"}, "other site 1": {"energy_over_the_lowest_site_eV": 1.567, "nearest_neighbours_A": "3 Si at 2.41, 1 Co at 2.41", "height_over_the_clean_slab's_outermost_atom_A": 1.38, "most_displaced_atom_of_the_slab": "Co, by 0.36 Å", "adatom's_Bader_charge_e": -0.55, "adatom's_Hirshfeld_moment_muB": 0.0, "change_in_the_work_function_eV": -0.49, "atoms_around_the_adatom_A": "Rh 0.00 0.00 0.00; Si 0.00 2.04 -1.29; Si -1.76 -1.02 -1.29; Si 1.76 -1.02 -1.29; Co 0.00 0.00 -2.41; Si -1.91 1.10 -2.90; Si 0.00 -2.20 -2.90; Si 1.91 1.10 -2.90"}}, "clean_surface": {"work_function_eV": {"r²SCAN+rVV10": 5.36, "rev-vdW-DF2": 5.28, "RPBE": 5.04}}, "free_atom": {"moment_muB": {"r²SCAN+rVV10": 3.0, "rev-vdW-DF2": 3.0, "RPBE": 3.0}}, "run_times": ["r²SCAN+rVV10 relaxation of a clean slab (81 atoms): 831 s on 16 vCPUs (AMD EPYC).", "search for sites and paths on the learned potential PET-OMat-S v1.0.0 (82 atoms): 82 s on 8 vCPUs (AMD EPYC).", "r²SCAN+rVV10 single points that steer the search in the DFT code, 4 runs (82 atoms): 173 to 611 s each on 16 vCPUs (AMD EPYC, AMD EPYC 9755).", "search for sites and paths on the learned potential PET-OMat-S v1.0.0, corrected to the DFT points so far, 2 runs (82 atoms): 145 to 160 s each on 8 vCPUs (AMD EPYC, Intel Xeon).", "r²SCAN+rVV10 points that settle a minimum, and its search for lower states, in the DFT code, 2 runs (82 atoms): 474 to 511 s each on 16 vCPUs (AMD EPYC, Intel Xeon).", "r²SCAN+rVV10 points that settle a saddle, and its search for lower states, in the DFT code (82 atoms): 650 s on 16 vCPUs (Intel Xeon).", "r²SCAN+rVV10 single point of a clean slab, with the search for lower states, in the DFT code (81 atoms): 349 s on 16 vCPUs (AMD EPYC).", "r²SCAN+rVV10 states of a free atom in the DFT code (1 atoms): 51 s on 8 vCPUs (AMD EPYC).", "r²SCAN+rVV10 single points for the adatom's vibrations in the DFT code, 2 runs (82 atoms): 268 to 1,476 s each on 16 vCPUs (Intel Xeon).", "rev-vdW-DF2 relaxation of a clean slab, 2 runs (81 atoms): 42 to 301 s each on 16 vCPUs (AMD EPYC).", "rev-vdW-DF2 single point of a clean slab, with the search for lower states, in the DFT code (81 atoms): 312 s on 16 vCPUs (AMD EPYC).", "rev-vdW-DF2 states of a free atom in the DFT code (1 atoms): 26 s on 8 vCPUs (AMD EPYC).", "rev-vdW-DF2 points that settle a minimum, and its search for lower states, in the DFT code (82 atoms): 278 s on 16 vCPUs (Intel Xeon).", "rev-vdW-DF2 points that settle a saddle, and its search for lower states, in the DFT code (82 atoms): 672 s on 16 vCPUs (Intel Xeon).", "RPBE relaxation of a clean slab, 2 runs (81 atoms): 31 to 265 s each on 16 vCPUs (AMD EPYC, Intel Xeon).", "RPBE single point of a clean slab, with the search for lower states, in the DFT code (81 atoms): 216 s on 16 vCPUs (AMD EPYC).", "RPBE states of a free atom in the DFT code (1 atoms): 13 s on 8 vCPUs (AMD EPYC).", "RPBE points that settle a minimum, and its search for lower states, in the DFT code (82 atoms): 200 s on 16 vCPUs (AMD EPYC).", "RPBE points that settle a saddle, and its search for lower states, in the DFT code (82 atoms): 319 s on 16 vCPUs (Intel Xeon)."]}